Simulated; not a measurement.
{"formula": "SrY2Mg", "space_group": "P4mm", "property": "relaxed structure and formation energy", "method": {"name": "r²SCAN", "program": "dft", "known_error": "On alloys and other crystals with few anions or none in our tests, it missed measured formation enthalpies by 0.05 eV per atom and volumes by 1.5% on average. Its competing phases and elements may have used any of our builds. Put on one zero, their energies agreed within 0.13 meV per atom in nine of ten, but about one magnetic run in fifty ended in another state."}, "notes": ["A learned potential took the relaxation's first steps, and DFT finished it. No distortion of lower symmetry was looked for, except any that an order of spins or orbitals brings, so the crystal may be unstable against one.", "The hull is built from a list of measured and predicted phases of these elements, in the same method. Most of those were relaxed by a learned potential and then loosely by DFT, which in a few left the potential's cell as it was.", "In our tests the cohesive energies of 22 transition metals missed by 0.4 eV per atom on average, and a compound carries its elements' errors in proportion.", "The states at the Fermi level are averaged over about 0.1 eV.", "A label such as Y1 counts that element's sites, in the structure's order.", "The formation energy is relative to fcc Sr (ferromagnetic in r²SCAN, unlike the real metal; the moments lower that metal by about 8 meV per Sr atom), hcp Y (ferromagnetic in r²SCAN, unlike the real metal; the moments lower that metal by about 40 meV per Y atom) and hcp Mg.", "Our list of phases has no other structure of this formula, so none was compared.", "r²SCAN can give a metal moments that are too large, or that the real one lacks, and can choose the wrong order."], "caution": "Some of these results are doubtful; see the notes after them.", "structure": {"cell": {"a": 3.811, "c": 9.677}, "sites": [["Sr", "1a", 0, 0, 0], ["Y", "1a", 0, 0, 0.4452], ["Y", "1b", 0.5, 0.5, 0.6841], ["Mg", "1b", 0.5, 0.5, 0.2486]], "relaxed_in": "r²SCAN", "before_relaxation": {"source": "a calculated one from the Alexandria database", "space_group": "P4mm", "cell": {"a": 3.772, "c": 9.626}, "sites": [["Sr", "1a", 0, 0, 0], ["Y", "1a", 0, 0, 0.456], ["Y", "1b", 0.5, 0.5, 0.6926], ["Mg", "1b", 0.5, 0.5, 0.2545]]}}, "values": {"formation_energy_eV_per_atom": 0.043, "energy_above_hull_meV_per_atom": 99, "cohesive_energy_eV_per_atom": 2.89, "band_gap_eV": 0.0, "states_at_fermi_level_per_eV_per_atom": 0.94, "unenhanced_sommerfeld_coefficient_mJ_per_K2_per_mol_of_atoms": 2.22, "density_g_per_cm3": 3.42, "volume_Å3_per_atom": 35.14, "magnetic_order": "antiferromagnetic", "kind_of_order_is_decided_in_this_method": false, "net_moment_μB_per_formula_unit": 0.0, "dimensions_of_bonding": 3, "is_polar": true, "nearest_neighbours_Å": {"Y–Mg": 3.3, "Y–Y": 3.55, "Sr–Mg": 3.61}, "neighbours": {"Sr": "4 Mg at 3.61 Å, 4 Sr at 3.81 Å and 4 Y at 4.08 Å", "Y1": "4 Mg at 3.30 Å and 8 Y (4 at 3.55 and 4 at 3.81 Å)", "Y2": "8 Y (4 at 3.55 and 4 at 3.81 Å) and 4 Sr at 4.08 Å", "Mg": "4 Y at 3.30 Å and 4 Sr at 3.61 Å"}, "shortest_distances_of_other_pairs_Å": {"Mg–Mg": 3.81}, "lowest_mixture_of_other_formulas": [{"formula": "YMg", "space_group": "Pm-3m", "share_of_atoms": 0.5, "formation_energy_eV_per_atom": -0.112, "structure_is_from": "the Materials Project"}, {"formula": "Sr", "share_of_atoms": 0.25}, {"formula": "Y", "share_of_atoms": 0.25}], "energy_above_that_mixture_meV_per_atom": 99}, "notes_on_the_results": {"notes": ["The magnetic order is undecided, since the lowest states are too close to rank with confidence."]}, "run_times": {"relaxation_and_ground_state": ["The learned potential PET-MAD, first guess at the structure, which DFT may not use (4 atoms): 13 s on 4 vCPUs (AMD EPYC).", "r²SCAN single point, 10 runs: from 8 s (4 atoms, 300 k-points, light settings) to 53 s (8 atoms, 162 k-points, spin-polarised, light settings) on 4 vCPUs (Intel Xeon), summing to 5.7 min.", "r²SCAN single point, 5 runs (spin-polarised, light settings): from 27 s (16 atoms, 96 k-points) to 2.9 min (16 atoms, 108 k-points) on 16 vCPUs (Intel Xeon), summing to 5.6 min.", "r²SCAN relaxation, 2 runs (4 atoms, spin-polarised): 60 s (256 k-points, 5 steps) and 65 s (294 k-points, 6 steps) on 4 vCPUs (Intel Xeon).", "r²SCAN relaxation, 3 runs (spin-polarised, 6 steps): from 94 s (4 atoms, 1,568 k-points) to 2.8 min (8 atoms, 784 k-points) on 16 vCPUs (Intel Xeon), summing to 6.1 min.", "r²SCAN single point with band energies (8 atoms, 784 k-points, bands at 111 k-points, spin-polarised): 63 s on 16 vCPUs (Intel Xeon).", "Together these used 3.9 vCPU-hours."]}}